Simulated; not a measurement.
{"formula": "Ba3SrNb2O9", "space_group": "P6_3/m", "property": "vacancy", "of": {"defect": "O vacancy", "site": ["O", "6h", 0.4754, 0.0425, 0.25], "charge": 0}, "method": {"name": "r²SCAN supercell, relaxed in a fixed cell", "program": "dft", "known_error": "In 25 pure metals the vacancy's energy was 0.3 eV from the measured one on average and up to 1.1 eV off, and O's in twelve oxides 0.8 eV and up to 1.9; no alloy or metallic compound was checked, and of magnetic compounds only two oxides, whose O vacancies were 0.3 and 0.9 eV too high."}, "notes": ["It is in a supercell of 90 atoms that repeats every 10.5 Å.", "In the compound the chemical potential of O is at most its element's, and wherever it is lower, the vacancy costs less by as much.", "Only the neutral defect was calculated, though in a crystal with a gap a charged one may cost less.", "An element's sites are numbered in the order in which the structure lists them.", "The remaining notes are on the crystal's structure and ground state.", "In a wide-gap oxide of Ti, V, Nb, Ta, Mo or W, the gap in r²SCAN is typically 0 to 15% below the measured edge of absorption, by our tests."], "structure": {"cell": {"a": 6.077, "c": 15.499}, "sites": [["Ba", "2a", 0, 0, 0.25], ["Ba", "4f", "1/3", "2/3", 0.122], ["Sr", "2b", 0, 0, 0], ["Nb", "4f", "1/3", "2/3", 0.654], ["O", "6h", 0.4754, 0.0425, 0.25], ["O", "12i", 0.1156, 0.354, 0.5993]], "relaxed_in": "r²SCAN", "starting_structure": "a measured one from the Crystallography Open Database"}, "values": {"formation_energy_with_its_atom_put_in_its_element_eV": 5.64, "the_same_with_no_atom_moved_eV": 6.07, "element_as": "O₂ molecules", "change_of_net_moment_muB": 0.0}, "ground_state": {"method": "r²SCAN", "program": "dft", "energy_above_hull_meV_per_atom": 0, "magnetic_order": "none"}, "notes_on_the_results": {"notes": ["Of the sites that DFT relaxed, the cheapest is O1.", "Relaxing moves the nearest atoms: 2 Nb by 0.05 Å inwards.", "The crystal's gap in r²SCAN is 4.12 eV, and the vacancy leaves 2.0 electrons in it, about 2.7 eV above the valence band.", "A learned potential (PET-OMat) gave DFT its first guesses. It also pushed the atoms around this vacancy to look for other minima, and the lowest that it reached in that way led DFT to the same energy as another starting structure. From the undistorted crystal, DFT reached the same energy. Also relaxed: O2 from a pushed guess, 0.52 eV higher (its largest move is O's 1.48 Å, its shortest new contact is Ba–O at 2.67 Å and its highest filled level lies about 2.7 eV above the valence band); O2 from its first guess, 0.71 eV higher (its largest move is O's 1.21 Å, its shortest new contact is Ba–O at 2.61 Å and its highest filled level lies about 2.9 eV above the valence band)."]}, "run_times": {"this_property": ["The learned potential PET-OMat, relaxations of a supercell with a vacancy (89 atoms, 2 defect positions): 5.2 min on 16 vCPUs (AMD EPYC).", "r²SCAN relaxation in a fixed cell, 2 runs (89 atoms, 2×2×2 k-mesh): 9 s (15 steps) and 9 s (14 steps) on one H100 GPU.", "r²SCAN relaxation in a fixed cell, 2 runs (89 atoms, 2×2×2 k-mesh): 87 s (12 steps) and 3.7 min (15 steps) on 16 vCPUs (Intel Xeon).", "r²SCAN relaxation in a fixed cell, 3 runs (2×2×2 k-mesh): from 94 s (89 atoms, 8 steps) to 5.6 min (90 atoms, 5 steps) on 4 vCPUs, summing to 12 min.", "r²SCAN single point, 15 runs: from 28 s (30 atoms, 24 k-points) to 5.0 min (89 atoms, 2×2×2 k-mesh, spin-polarised) on 4 vCPUs, summing to 42 min.", "r²SCAN single point, 2 runs (89 atoms, 2×2×2 k-mesh, spin-polarised): 2.1 to 3.3 min each on 16 vCPUs (Intel Xeon).", "Together these used 7.8 vCPU-hours and 18 s of an H100.", "Its runs, timed or not, include those on the perfect crystal, but not any shared ones behind its element's energy."]}}